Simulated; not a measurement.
{"formula": "CdInIO6", "space_group": "P-31c", "property": "electric field gradients and quadrupole couplings", "method": {"name": "r²SCAN", "program": "dft", "known_error": "In our tests on 74 crystals, 83 quadrupole couplings of various elements lay typically 10% from the measured ones, and within 25% four times in five, though small ones can be far off."}, "notes": ["The gradients are for atoms at rest. Vzz is the tensor's principal value of largest size. A coupling is the size of eQVzz/h, for the isotope's tabulated quadrupole moment Q (Stone, IAEA, INDC(NDS)-0833, 2021).", "Spin–orbit coupling is left out, which can move the gradients at and beside In and I. In our tests it moved some heavy elements' by next to nothing, and Bi's in Bi₂Se₃ by over half.", "The remaining notes are on the crystal's structure and ground state.", "The gap of an oxide of Zn, Cd, In or tetravalent Sn in r²SCAN is often half the real one."], "values": {"sites": {"Cd": {"Vzz_1e21_V_per_m2": 0.52, "asymmetry": 0.0}, "In": {"Vzz_1e21_V_per_m2": 8.64, "asymmetry": 0.0, "isotope": "115In", "quadrupole_coupling_size_MHz": 161, "highest_NQR_line_MHz": 26.9}, "I": {"Vzz_1e21_V_per_m2": 2.45, "asymmetry": 0.0, "Vzz_axis": "along c", "isotope": "127I", "quadrupole_coupling_size_MHz": 40.8, "highest_NQR_line_MHz": 12.2}, "O": {"Vzz_1e21_V_per_m2": 14.1, "asymmetry": 0.64, "isotope": "17O", "quadrupole_coupling_size_MHz": 8.73, "highest_NQR_line_MHz": 2.45}}}, "structure": {"cell": {"a": 5.37, "c": 9.372}, "sites": [["Cd", "2b", 0, 0, 0], ["In", "2c", "1/3", "2/3", 0.25], ["I", "2d", "2/3", "1/3", 0.25], ["O", "12i", 0.038, 0.3817, 0.6361]], "relaxed_in": "r²SCAN", "starting_structure": "a calculated one from the Alexandria database"}, "ground_state": {"method": "r²SCAN", "program": "dft", "energy_above_hull_meV_per_atom": 0, "magnetic_order": "none"}, "notes_on_the_results": {"notes": ["By Löwdin's projections, I's p orbital along the axis of Vzz holds 0.83 electrons, and the two across it 0.83 each on average. These counts move charge from anions to cations, so they compare only between sites with like neighbours, and to about 0.03 electron. In our tests an imbalance of under 0.2 electron followed the gradient poorly."]}, "run_times": {"this_property": ["r²SCAN single point with electric field gradients (18 atoms, 196 k-points): 21 s on 4 vCPUs (Intel Xeon).", "r²SCAN single point (18 atoms, 196 k-points): 28 s on 4 vCPUs (Intel Xeon).", "Together these used 3.3 vCPU-minutes."]}}